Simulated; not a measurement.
{"formula": "Cu2ZnSiS4", "space_group": "Pmn2_1", "property": "core-level shift in X-ray photoemission", "of": {"line": "Cu 2p", "reference": "copper, in space group 225"}, "method": {"name": "r²SCAN without spin–orbit coupling, with a core electron taken out of one atom in a supercell of 32 atoms, and the valence electrons relaxed (ΔSCF). Our own script subtracts the reference crystal's result", "program": "VASP 6.6.1, with our DFT code and pydefect 0.10.1 for a charged supercell's images", "known_error": "In our tests on 31 lines of mostly covalent crystals with a gap and no oxygen or halogen, it missed the measured shifts by 0.3 eV on average, usually too high, and by about 0.9 in diamond, AlN and ZnS, while in ionic oxides most shifts were about 1 eV too high."}, "notes": ["The hole leaves the supercell charged. The screening part includes a correction of +0.37 eV for its periodic images, with the electrons' permittivity of 6.4 to 6.9 that our DFT code gives in r²SCAN.", "Counted from the valence band's top, as the known error's measurements of such crystals are too, a shift tells as much of that top as of the atom's charge. Counted from the Fermi level, as most spectra are, the line would lie higher by up to that top's real distance from the conduction band. The top is r²SCAN's, whose error differs between kinds of state, so a small shift between two crystals with unlike tops may be the functional's.", "A positive shift is a higher binding energy than the reference's. The initial-state part is from the level's depth in the ground state, and the screening part is positive where the hole is screened less well than in the reference. Satellites, vibrations and surfaces are left out.", "The level's depth is from the crystal's own cell, and the screening part from two runs of the supercell with the same settings, with the hole and without. There the hole's atom is a species of its own, and the others may have softer PAW files.", "The reference was calculated at its measured structure.", "The remaining notes are on the crystal's structure and ground state.", "r²SCAN puts Cu's and Ag's filled d levels too high, so such a compound's gap is typically 0.6 to 1.1 eV too narrow, and can close."], "values": {"binding_energy_from_the_valence_band_top_eV": 932.43, "binding_energy_shift_eV": -0.27, "initial_state_part_eV": -1.39, "screening_part_eV": 1.13, "counted_from": "the valence band's top", "reference_counted_from": "the Fermi level"}, "structure": {"cell": {"a": 7.311, "b": 6.411, "c": 6.116}, "sites": [["Cu", "4b", 0.248, 0.1718, 0], ["Zn", "2a", 0, 0.3482, 0.4907], ["Si", "2a", 0, 0.6703, 0.9897], ["S", "2a", 0, 0.3554, 0.8739], ["S", "2a", 0, 0.6803, 0.3405], ["S", "4b", 0.2371, 0.8341, 0.8712]], "relaxed_in": "r²SCAN", "starting_structure": "a measured one from the Crystallography Open Database"}, "ground_state": {"method": "r²SCAN", "program": "our DFT code", "energy_above_hull_meV_per_atom": 0, "magnetic_order": "none"}, "run_times": {"this_property": ["Our DFT code, r²SCAN DFPT permittivity and Born charges with their ground state (16 atoms, 72 k-points, 8×8×8 k-mesh for the field's response in a reduced basis): 2.3 min on 16 vCPUs (AMD EPYC).", "pydefect, image-charge correction: 1 s on 4 vCPUs (AMD EPYC).", "Its runs, timed or not, include those on its reference."]}}